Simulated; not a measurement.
{"formula": "Zr3Bi", "space_group": "I-4", "property": "relaxed structure and formation energy", "method": {"name": "r²SCAN", "program": "dft", "known_error": "On compounds other than oxides and halides in our tests, it missed measured formation enthalpies by 0.06 eV per atom and volumes by 1.6% on average. Its competing phases and elements may have used any of our builds. Put on one zero, their energies agreed within 0.13 meV per atom in nine of ten, but about one magnetic run in fifty ended in another state."}, "notes": ["A learned potential took the relaxation's first steps, and DFT finished it. No distortion of lower symmetry was looked for, except any that an order of spins or orbitals brings, so the crystal may be unstable against one.", "The values with spin–orbit coupling rest on a further run, with no atom moved. All the others leave it out. In our tests on four compounds of Pb, formation energies lay 0.12 eV per atom below measured enthalpies on average without the coupling, and 0.03 below with it.", "The hull is built from a list of measured and predicted phases of these elements, in the same method. Most of those were relaxed by a learned potential and then loosely by DFT, which in a few left the potential's cell as it was.", "In our tests the cohesive energies of 22 transition metals missed by 0.4 eV per atom on average, and a compound carries its elements' errors in proportion.", "Without spin–orbit coupling, which lowers free atoms of Tl, Pb, Bi and Po, the cohesive energy is too high.", "The states at the Fermi level are averaged over about 0.1 eV.", "A label such as Zr1 counts that element's sites, in the structure's order.", "The formation energy is relative to ω-Zr (lower in r²SCAN than its usual form) and rhombohedral Bi.", "The relaxed crystal is itself among the listed phases, one from the Materials Project."], "caution": "Some of these results are doubtful; see the notes after them.", "structure": {"cell": {"a": 11.516, "c": 5.828}, "sites": [["Zr", "8g", 0.0243, 0.1452, 0.2224], ["Zr", "8g", 0.0801, 0.6049, 0.0487], ["Zr", "8g", 0.1849, 0.7142, 0.4823], ["Bi", "8g", 0.034, 0.2111, 0.7209]], "relaxed_in": "r²SCAN", "before_relaxation": {"source": "a calculated one from the Materials Project", "space_group": "I-4", "cell": {"a": 11.515, "c": 5.836}, "sites": [["Zr", "8g", 0.0242, 0.1452, 0.221], ["Zr", "8g", 0.0799, 0.6051, 0.0493], ["Zr", "8g", 0.1849, 0.7139, 0.4823], ["Bi", "8g", 0.0341, 0.2112, 0.7194]]}}, "values": {"formation_energy_eV_per_atom": -0.324, "energy_above_hull_meV_per_atom": 0, "cohesive_energy_eV_per_atom": 5.16, "band_gap_eV": 0.0, "states_at_fermi_level_per_eV_per_atom": 0.59, "unenhanced_sommerfeld_coefficient_mJ_per_K2_per_mol_of_atoms": 1.38, "density_g_per_cm3": 8.3, "volume_Å3_per_atom": 24.15, "magnetic_order": "none", "formation_energy_with_spin_orbit_eV_per_atom": -0.3, "band_gap_with_spin_orbit_eV": 0.0, "states_at_fermi_level_with_spin_orbit_per_eV_per_atom": 0.58, "dimensions_of_bonding": 3, "is_polar": false, "nearest_neighbours_Å": {"Zr–Bi": 2.96}, "neighbours": {"Zr1": "4 Bi (2 at 3.00 and 2 at 3.02 Å) and 8 Zr at 3.17 to 3.56 Å", "Zr2": "2 Bi at 2.99 and 3.14 Å and 10 Zr at 3.04 to 3.73 Å", "Zr3": "3 Bi (1 at 2.96, 1 at 3.01 and 1 at 3.15 Å) and 10 Zr at 3.07 to 3.73 Å", "Bi": "9 Zr at 2.96 to 3.15 Å"}, "lowest_mixture_of_other_formulas": [{"formula": "Zr2Bi", "space_group": "I4/mmm", "share_of_atoms": 0.75, "formation_energy_eV_per_atom": -0.416, "structure_is_by_analogy": true}, {"formula": "Zr", "share_of_atoms": 0.25}], "energy_above_that_mixture_meV_per_atom": -12}, "measured": ["Measured on Zr3Bi (phase not stated): band gap 0 eV (a metal, no gap).", "Measured on Zr3Bi (A15, Pm-3n): band gap 0 eV (a metal, no gap)."], "notes_on_the_results": {"notes": ["Another structure of this formula, one from the Materials Project in space group P6_3/mmc, lies 99 meV per atom above the crystal.", "Not all of this formula's structures in our list were calculated, and another may lie nearer to the crystal in energy than the one that is 99 meV per atom higher.", "No lower state came from starting with parallel or opposed spins."]}, "run_times": {"relaxation_and_ground_state": ["The learned potential PET-MAD, first guess at the structure, which DFT may not use (16 atoms): 18 s on 4 vCPUs (Intel Xeon).", "r²SCAN single point, 2 runs (16 atoms, spin-polarised): 9 s (24 k-points) and 11 s (81 k-points, light settings) on 16 vCPUs (AMD EPYC).", "r²SCAN single point, 11 runs: from 14 s (16 atoms, 81 k-points, light settings) to 3.4 min (16 atoms, 81 k-points, spin-polarised, light settings) on 4 vCPUs, summing to 15 min.", "r²SCAN relaxation (16 atoms, 160 k-points, 6 steps): 23 s on 16 vCPUs (AMD EPYC).", "r²SCAN single point with band energies (16 atoms, 160 k-points, bands at 101 k-points): 4.6 min on 4 vCPUs (AMD EPYC 7R13).", "r²SCAN single point with density of states (16 atoms, 45 k-points, 360-point k-mesh for the density of states): 68 s on 4 vCPUs (Intel Xeon Platinum 8488C).", "r²SCAN+SOC single point with density of states (16 atoms, 45 k-points, 360-point k-mesh for the density of states): 58 s on 16 vCPUs (Intel Xeon).", "Together these used 1.8 vCPU-hours."]}}